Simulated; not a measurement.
{"formula": "MoO(P2O7)", "space_group": "C2/m", "property": "electronic permittivity and Born charges", "method": {"name": "HSE06 perturbation theory, with the ions held, on the structure from r²SCAN+rVV10", "program": "dft", "known_error": "In our tests of HSE06 on 19 crystals without moments, the electronic permittivity was typically 2% from the measured one, and at worst 35% too low."}, "notes": ["The indices and the reflectance, at normal incidence, hold well below the gap and above the vibrations, and the polarisability is by Clausius and Mossotti's relation. A single permittivity is a mean over directions, and the single index and the reflectance follow from the mean electronic permittivity. The principal indices are listed lowest first, and the birefringence is their spread.", "Tensors have x along a and y in the plane of a and b, and a Born tensor is that of the atom at its site's listed position, with a row for each direction of the field. An element's sites are numbered in the structure's order.", "The structure's stability wasn't tested in HSE06.", "The remaining notes are on the crystal's structure and ground state.", "The gap in r²SCAN+rVV10 is typically 20 to 30% too narrow, by our tests."], "caution": "Some of these results are doubtful; see the notes after them.", "values": {"electronic_permittivity": 3.52, "refractive_index": 1.88, "principal_refractive_indices": [1.758, 1.847, 2.012], "birefringence": 0.254, "reflectance_below_the_gap": 0.093, "electronic_polarisability_Å3_per_formula_unit": 14.4, "electronic_permittivity_tensor": [[3.12, 0, -0.09], [0, 4.05, 0], [-0.09, 0, 3.38]], "born_charges_e": [{"site": "Mo", "mean": 6.41, "tensor": [[5.02, 0, -0.2], [0, 8.08, 0], [-0.17, 0, 6.14]]}, {"site": "P1", "mean": 4.71, "tensor": [[3.5, 0, -0.67], [0, 5.77, 0], [-1.12, 0, 4.85]]}, {"site": "P2", "mean": 4.98, "tensor": [[4.03, 0, -0.2], [0, 5.5, 0], [0.48, 0, 5.41]]}, {"site": "O1", "mean": -1.11, "tensor": [[-1.98, 0, -0.3], [0, -0.67, 0], [-0.27, 0, -0.67]]}, {"site": "O2", "mean": -1.41, "tensor": [[-1.48, 0, 0.03], [0, -1.46, 0], [0.14, 0, -1.29]]}, {"site": "O3", "mean": -1.87, "tensor": [[-3.15, 0, -0.41], [0, -1.2, 0], [-0.69, 0, -1.25]]}, {"site": "O4", "mean": -2.27, "tensor": [[-1.32, 0, 0.81], [0, -1.19, 0], [0.59, 0, -4.29]]}, {"site": "O5", "mean": -2.37, "tensor": [[-1.3, -0.83, 0.47], [-1.48, -3.83, 1.6], [0.86, 1.33, -1.98]]}, {"site": "O6", "mean": -2.36, "tensor": [[-1.01, -0.23, -0.01], [-0.52, -3.59, -1.95], [-0.34, -1.56, -2.47]]}]}, "structure": {"cell": {"a": 15.203, "b": 5.151, "c": 6.902, "beta": 102.74}, "sites": [["Mo", "4i", 0.0976, 0, 0.2933], ["P", "4i", 0.3371, 0, 0.9534], ["P", "4i", 0.3421, 0, 0.3881], ["O", "4i", 0.0144, 0, 0.7583], ["O", "4i", 0.2392, 0, 0.8815], ["O", "4i", 0.2428, 0, 0.3633], ["O", "4i", 0.3747, 0, 0.1876], ["O", "8j", 0.1106, 0.2649, 0.1085], ["O", "8j", 0.1111, 0.2623, 0.5003]], "relaxed_in": "r²SCAN+rVV10", "starting_structure": "a guess, made by putting other elements into another crystal's structure, and relaxing or resizing it with learned potentials"}, "ground_state": {"method": "r²SCAN+rVV10", "program": "dft", "energy_above_hull_meV_per_atom": 0, "magnetic_order": "none"}, "notes_on_the_results": {"notes": ["Those differ slightly, which adds to the error of any difference between the runs, and can by itself fail a check.", "The field's k-mesh was a little too coarse. So HSE06's response is corrected by two thirds of the change that r²SCAN shows from that mesh to a converged one, since HSE06's electronic permittivity changed by about that share in our tests. Uncorrected, the mean electronic permittivity is 3.48.", "Light that passes straight through the layers has indices of 1.846 and 2.012, which differ by 0.166."]}, "run_times": {"this_property": ["HSE06 single point (22 atoms, 16 k-points): 23 s on 16 vCPUs (Intel Xeon).", "HSE06 DFPT permittivity and Born charges with their ground state (22 atoms, 16 k-points): 11 min on 16 vCPUs (AMD EPYC).", "r²SCAN DFPT permittivity and Born charges with their ground state (22 atoms, 16 k-points): 76 s on 16 vCPUs (Intel Xeon).", "r²SCAN DFPT permittivity and Born charges with their ground state (22 atoms, 72 k-points, further k-points of its own for the field's response): 1.7 min on 16 vCPUs (AMD EPYC).", "Together these used 3.8 vCPU-hours."]}}